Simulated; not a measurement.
{"formula": "Ca2Pd2Ag", "space_group": "Immm", "property": "relaxed structure and formation energy", "method": {"name": "r²SCAN", "program": "dft", "known_error": "On alloys and other crystals with few anions or none in our tests, it missed measured formation enthalpies by 0.05 eV per atom and volumes by 1.5% on average."}, "notes": ["A learned potential took the relaxation's first steps, and DFT finished it. No distortion of lower symmetry was looked for, except any that an order of spins or orbitals brings, so the crystal may be unstable against one.", "The hull is built from a list of measured and predicted phases of these elements, in the same method. Most of those were relaxed by a learned potential and then loosely by DFT, which in a few left the potential's cell as it was.", "In our tests the cohesive energies of 22 transition metals missed by 0.4 eV per atom on average, and a compound carries its elements' errors in proportion.", "The states at the Fermi level are averaged over about 0.1 eV.", "The formation energy is relative to fcc Ca, fcc Pd (ferromagnetic in r²SCAN, unlike the real metal; the moments lower it by about 10 meV per atom) and fcc Ag.", "Our list of phases has no other structure of this formula, so none was compared."], "values": {"formation_energy_eV_per_atom": -0.609, "energy_above_hull_meV_per_atom": 0, "cohesive_energy_eV_per_atom": 3.66, "band_gap_eV": 0.0, "states_at_fermi_level_per_eV_per_atom": 0.3, "unenhanced_sommerfeld_coefficient_mJ_per_K2_per_mol_of_atoms": 0.71, "density_g_per_cm3": 6.11, "volume_Å3_per_atom": 21.8, "magnetic_order": "none", "dimensions_of_bonding": 3, "is_polar": false, "nearest_neighbours_Å": {"Pd–Pd": 2.68, "Pd–Ag": 2.73, "Ca–Pd": 2.95}, "neighbours": {"Ca": "6 Pd (2 at 2.95 and 4 at 3.11 Å), 4 Ag at 3.36 Å and 1 Ca at 3.41 Å", "Pd": "2 Pd at 2.68 and 3.11 Å, 2 Ag at 2.73 Å and 6 Ca (2 at 2.95 and 4 at 3.11 Å)", "Ag": "4 Pd at 2.73 Å and 8 Ca at 3.36 Å [distorted icosahedron]"}, "lowest_mixture_of_other_formulas": [{"formula": "Ca2Pd3Ag", "space_group": "R-3m", "share_of_atoms": 0.6, "formation_energy_eV_per_atom": -0.617, "structure_is_by_analogy": true}, {"formula": "Ca2PdAg", "space_group": "P2_1/m", "share_of_atoms": 0.4, "formation_energy_eV_per_atom": -0.508, "structure_is_from": "Alexandria"}], "energy_above_that_mixture_meV_per_atom": -36}, "structure": {"cell": {"a": 4.475, "b": 5.786, "c": 8.421}, "sites": [["Ca", "4i", 0, 0, 0.2975], ["Pd", "4g", 0, 0.2688, 0], ["Ag", "2b", 0, 0.5, 0.5]], "relaxed_in": "r²SCAN", "before_relaxation": {"source": "a calculated one from the Materials Project", "space_group": "Immm", "cell": {"a": 4.488, "b": 5.787, "c": 8.433}, "sites": [["Ca", "4i", 0, 0, 0.2978], ["Pd", "4g", 0, 0.2688, 0], ["Ag", "2b", 0, 0.5, 0.5]]}}, "notes_on_the_results": {"notes": ["The relaxed crystal is itself among the listed phases, one from the Materials Project, and the Materials Project or the COD lists a sample in its space group.", "No lower state came from starting with parallel spins."]}, "run_times": {"relaxation_and_ground_state": ["r²SCAN single point, 5 runs (5 atoms): from 6 s (288 k-points, light settings) to 27 s (288 k-points, spin-polarised, light settings) on 4 vCPUs, summing to 76 s.", "r²SCAN relaxation (5 atoms, 432 k-points, 5 steps): 24 s on 4 vCPUs (AMD EPYC).", "r²SCAN single point with band energies (5 atoms, 576 k-points, bands at 322 k-points): 30 s on 4 vCPUs (AMD EPYC).", "Together these used 8.7 vCPU-minutes."]}}